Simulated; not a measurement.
{"formula": "Cs2ThUS6", "space_group": "Fm-3m", "property": "refractive index and optical absorption", "method": {"name": "r²SCAN+rVV10 by independent particles, moved to HSE06's gap, without excitons, local fields, phonons or spin–orbit coupling", "program": "dft", "known_error": "In our tests on 54 crystals with direct gaps over 1.2 eV, it missed the refractive index measured below the gap by 3% on average, while Abbe numbers were about a quarter too high, and absorption near the edge was often only half the measured."}, "notes": ["The onsets share the error of HSE06's gap. In our three tests on gaps that end in an empty f level, HSE06 without spin–orbit coupling lay 0 to 1.1 eV above the measured optical gap.", "The remaining notes are on the crystal's structure and ground state.", "With spin–orbit coupling a gap in r²SCAN+rVV10 is usually too narrow, so it needn't be nearer the real one than the gap without."], "caution": "Some of these results are doubtful; see the notes after them.", "values": {"refractive_index_at_long_wavelengths": 2.59, "electronic_permittivity": 6.68, "refractive_index_at_589_nm": 3.92, "abbe_number": null, "onset_of_direct_absorption_at_1_per_μm_eV": 2.09, "onset_above_band_gap_eV": 0.53, "onset_of_direct_absorption_at_10_per_μm_eV": 2.13, "direct_absorption_at_589_nm_per_μm": 3.4, "efficiency_of_an_ideal_solar_cell_0.5_μm_thick_by_direct_absorption_percent": 14.6}, "structure": {"cell": {"a": 10.601}, "sites": [["Cs", "8c", 0.25, 0.25, 0.25], ["Th", "4a", 0, 0, 0], ["U", "4b", 0.5, 0.5, 0.5], ["S", "24e", 0.2598, 0, 0]], "relaxed_in": "r²SCAN+rVV10", "starting_structure": "a calculated one from the Alexandria database"}, "ground_state": {"method": "r²SCAN+rVV10", "program": "dft", "energy_above_hull_meV_per_atom": 33, "magnetic_order": "none"}, "notes_on_the_results": {"notes": ["Every transition is moved up by 1.05 eV, which makes the least direct gap 1.79 eV, as in HSE06. The band gap in HSE06 is 1.55 eV, and without phonons nothing is absorbed between the two.", "The transition across r²SCAN+rVV10's least direct gap, at Γ, is forbidden or nearly so: its Kane energy 2|p|²/m is under 0.01 eV. The first transition at that point whose mean Kane energy is 1 eV or more lies 0.38 eV higher.", "Direct absorption that is under 1 per μm, but can still matter in a thick piece, begins at the least direct gap of 1.79 eV.", "Up to 9 eV, the mean ε₂, smoothed by 0.1 eV, has 5 peaks, of which the lowest in energy and the most prominent are 7.4 at 2.7 eV, 5.6 at 4.3 eV, 8.6 at 5.3 eV and 5.6 at 8.5 eV.", "Light of 589 nm lies above the direct gap, so the index there is the real part of a complex one, which we haven't tested and which can change fast with the wavelength. The index doesn't rise from 656 nm to 486, where it is 3.11 and 2.84, so it has no Abbe number.", "Sunlight (AM1.5G) offers 27.2 mA/cm² above the band gap of 1.55 eV, of which a film 500 nm thick on a mirror, with no reflection at its front, absorbs 12.9 by direct transitions. With only the radiative loss of a perfect absorber with that gap, a film's efficiency would be 14.6%. That is as uncertain as the absorption near the edge.", "The shift exceeds the gap that it corrects, so the strength of the absorption near the edge is uncertain. With an empty 5f shell, the real absorption can begin far under HSE06's gap. UO₃'s begins about 1 eV under it (Wei et al., Chem. Sci. 16, 6744, 2025), and uranyl salts absorb from 2.5 eV (Skrodzki et al., Sci. Rep. 8, 11629, 2018), though our HSE06 gives UO₂F₂ a gap of 5.0 eV. If p, d or f levels of uranium form a band edge, spin–orbit coupling mixes them, which can brighten a weak or forbidden transition, though not one that parity forbids. r²SCAN+rVV10 misplaces the f levels of uranium, so the transitions from or to them are unreliable.", "Spin–orbit coupling, which is left out, narrows the least direct gap by 0.32 eV, and may move the onsets by as much. The absorption at 589 nm could then be much stronger. A solar cell's efficiency could be far from this one.", "The remaining notes are on the crystal's structure and ground state.", "At its size, the gap in r²SCAN+rVV10 is typically 20 to 40% too narrow, by our tests, and can be under half the real one."]}, "run_times": {"this_property": ["HSE06 single point (10 atoms, 4×4×4 k-mesh): 24 s on 16 vCPUs (AMD EPYC).", "r²SCAN+rVV10 single point with independent-particle optics (10 atoms, 5×5×5 k-mesh, 117 bands, k·p interpolation between the k-points): 37 s on 4 vCPUs (AMD EPYC).", "r²SCAN+rVV10 single point with independent-particle optics (10 atoms, 5×5×5 k-mesh, 1 k-point for the optics, 41 empty bands): 30 s on 4 vCPUs (AMD EPYC).", "Together these used 11 vCPU-minutes."]}}